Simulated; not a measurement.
{"formula": "Sr3Au2", "space_group": "R-3", "property": "Mössbauer parameters", "of": {"nucleus": "197Au"}, "method": {"name": "r²SCAN", "program": "dft", "known_error": "Those of linear gold(I) were 11 to 38% too small, and those of square-planar gold(III) up to 1.9 mm/s off, most of all where the measured one is near zero."}, "notes": ["Spin–orbit coupling is left out, which can move the gradients at and beside Au. In our tests it moved some heavy elements' by next to nothing, and Bi's in Bi₂Se₃ by over half.", "Where the asymmetry is near 1, the signs and Vzz's axis say little.", "The line was fitted to shifts from −1.47 to +2.45 mm/s, so one outside that range may be further off."], "values": {"sites": {"Au": {"isomer_shift_mm_per_s": null, "quadrupole_splitting_mm_per_s": -1.08, "Vzz_1e21_V_per_m2": -8.99, "asymmetry": 0.92, "Vzz_axis": "at 25° to its shortest bond (to Au)"}}}, "structure": {"cell": {"a": 9.653, "c": 18.552}, "sites": [["Sr", "3a", 0, 0, 0], ["Sr", "6c", 0, 0, 0.2006], ["Sr", "18f", 0.0115, 0.2624, 0.5931], ["Au", "18f", 0.0239, 0.6115, 0.5673]], "relaxed_in": "r²SCAN", "starting_structure": "a measured one from the Crystallography Open Database"}, "ground_state": {"method": "r²SCAN", "program": "dft", "energy_above_hull_meV_per_atom": 0, "magnetic_order": "none"}, "notes_on_the_results": {"notes": ["The parameters are for atoms at rest. Velocities are for the γ ray of 77.3 keV. The splitting has the sign of eQVzz, for the ground level's tabulated quadrupole moment Q of +547 mb (Stone, IAEA, INDC(NDS)-0833, 2021).", "At Au the isomer shift comes out as +6.98 mm/s.", "By Löwdin's projections in the DFT code, Au's d orbitals hold 9.70 electrons, and dxy + dx²−y² − (dxz + dyz)/2 − dz² is −0.01, with z along the axis of Vzz. These counts move charge from anions to cations, so they compare only between sites with like neighbours, and to about 0.03 electron. A positive imbalance makes Vzz more positive, but uneven p orbitals, which aren't counted, often outweigh it.", "The isomer shift is against a source in Pt, from the density at the nucleus by a straight line that is fitted to the measured shifts of 12 sites. It misses those by nearly a fifth of their range, so the shift isn't given as a value."]}, "run_times": {"this_property": ["r²SCAN single point with electric field gradients (15 atoms, 448 k-points): 60 s on 16 vCPUs (Intel Xeon).", "r²SCAN single point with electric field gradients on a coarser k-mesh as a check (15 atoms, 175 k-points): 68 s on 4 vCPUs (Intel Xeon).", "r²SCAN single point (15 atoms, 175 k-points): 16 s on 16 vCPUs (AMD EPYC).", "Together these used 25 vCPU-minutes."]}}